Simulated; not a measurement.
{"formula": "FeH2P2O7", "space_group": "C2/c", "property": "lattice thermal conductivity", "of": {"temperature_K": 300}, "method": {"name": "the phonons' Boltzmann equation with three-phonon, four-phonon and isotope scattering but none by spins, and wave-like tunnelling between branches, on forces from r²SCAN+U", "program": "The DFT code, and phono3py 4.13, with our own scripts for the force constants, the four-phonon rates and the isotopes' scattering", "known_error": "In our test of r²SCAN near 300 K on 44 crystals that are bonded in three dimensions, it lay typically 13% above single crystals' measured values and 50% above polycrystals', and one in ten was off by a factor of 2. None of those was a metal or a magnet, or held hydrogen. Our first tests had four-phonon rates from the quartic constants alone. With this record's method, on r²SCAN's or r²SCAN+rVV10's forces from the DFT code, 68 crystals' conductivities near 300 K lay a median of 12% above their measured values, and missed them by a factor of 1.3 on average. Most of those have no molecular ion."}, "notes": ["The crystal is taken as perfectly ordered, and any mixing of its elements on one kind of site, as in a solid solution, would usually lower the conductivity, and greatly if their masses differ widely.", "The conductivity is a mean over directions, for the perfect lattice as it is at 0 K, whether or not that survives to this temperature.", "The force constants were fitted to the forces in 36 randomly displaced supercells, with Born charges found by perturbation theory with PBEsol+U, on the crystal as relaxed in that, with a U of 3.5 eV on Fe.", "The forces are those of the antiferromagnetic state that was calculated, at 0 K. Heat that the spins carry is left out, and so is their scattering of phonons. That scattering would lower the lattice's part, above all where the spins are disordered. In our test at 300 K, MnF₂, MnO and MnTe, and NiO and Fe₂O₃ with a U, came out at 0.7 to 1.4 times their measured conductivities, but Cr₂O₃ at 3.4 times.", "The strongest bonds set the cubic forces' share, which says little of a loosely held atom.", "The carriers' medians are weighted by the heat that each mode carries, and that of the free path needn't be the product of the other two. These medians follow whichever modes still carry the heat, so more scattering can raise them.", "Branches are counted from the lowest at each wavevector.", "The phonons' mesh has 250 wavevectors, and a listed mode's share of the heat is that of all its equivalent wavevectors together. The modes nearest Γ also stand for the longer waves that the mesh misses, so their shares, and those of the lowest frequencies, depend on the mesh.", "Tunnelling between branches is in the conductivity, and is left out of the shares of the heat and of the medians.", "Hydrogen's zero-point motion is large, and its effect on the force constants is left out. In our test, r²SCAN gave LiH 1.5 times its measured conductivity, and NaH 3 times a pressed pellet's.", "An element's sites are numbered in the order in which the structure lists them.", "The heat capacity and the diffusivity too are the vibrations' alone.", "Wavevectors q are in the reciprocal axes of the conventional cell.", "The remaining notes are on the crystal's structure and ground state.", "In our tests on oxides, the gap in r²SCAN with a U missed measured ones by 0.5 eV on average, and was about as often too wide as too narrow.", "r²SCAN+U can choose the wrong magnetic order, or give one to a crystal that really has none."], "structure": {"cell": {"a": 7.083, "b": 7.772, "c": 9.314, "beta": 101.14}, "sites": [["Fe", "4a", 0, 0, 0], ["H", "8f", 0.1978, 0.2974, 0.1388], ["P", "8f", 0.1697, 0.3739, 0.6865], ["O", "4e", 0, 0.5341, 0.25], ["O", "8f", 0.0955, 0.216, 0.6046], ["O", "8f", 0.177, 0.1758, 0.1725], ["O", "8f", 0.2486, 0.0138, 0.8945]], "relaxed_in": "r²SCAN+U (U = 2.5 eV on Fe)", "starting_structure": "a guess, made by putting other elements into another crystal's structure, and relaxing or resizing it with learned potentials"}, "values": {"conductivity_W_per_m_K": 3.6, "conductivity_by_axis_W_per_m_K": {"a": 4.0, "b": 3.7, "c": 3.3}, "principal_conductivities_W_per_m_K": [2.6, 3.7, 4.4], "isotopically_pure_conductivity_W_per_m_K": 3.6, "conductivity_in_100_nm_grains_W_per_m_K": 2.9, "conductivity_by_axis_within_one_100_nm_grain_W_per_m_K": {"a": 3.2, "b": 3.0, "c": 2.7}, "frequency_below_which_heat_is_carried_in_100_nm_grains_cm-1": {"50%": 77, "90%": 202}, "percent_of_heat_by_the_lowest_three_branches_in_100_nm_grains": 63, "lattice_thermal_diffusivity_mm2_per_s": 1.6, "isochoric_heat_capacity_MJ_per_m3_K": 2.23, "heat_carriers": {"median_free_path_nm": 19, "median_speed_km_per_s": 2.9, "median_lifetime_ps": 5.7, "percent_of_heat_capacity_that_carries_half_the_heat": 1.3}, "frequency_below_which_heat_is_carried_cm-1": {"50%": 68, "90%": 174}, "percent_of_heat_by_frequency_cm-1": {"0 to 50": 29, "50 to 100": 44, "100 to 150": 15, "150 to 200": 4, "200 to 250": 3, "250 to 300": 1, "over 300": 4}, "percent_of_heat_by_branch": {"1": 29, "2": 22, "3": 20, "4": 5, "5": 4, "6": 3, "7 to 72": 19}, "modes_that_carry_the_most_heat": [{"branch": 1, "at": "q = (0, 1/5, 0)", "equivalent_wavevectors": 2, "frequency_cm-1": 27, "speed_km_per_s": 3.1, "lifetime_ps": 47, "percent_of_heat": 3.5}, {"branch": 3, "at": "q = (0, 0, 1/5)", "equivalent_wavevectors": 2, "frequency_cm-1": 37, "speed_km_per_s": 4.9, "lifetime_ps": 19, "percent_of_heat": 2.8}, {"branch": 3, "at": "q = (1/5, 0, 0)", "equivalent_wavevectors": 2, "frequency_cm-1": 58, "speed_km_per_s": 6.5, "lifetime_ps": 7.1, "percent_of_heat": 2.5}, {"branch": 2, "at": "q = (1/5, 0, −1/5)", "equivalent_wavevectors": 2, "frequency_cm-1": 36, "speed_km_per_s": 3.1, "lifetime_ps": 30, "percent_of_heat": 2.2}, {"branch": 1, "at": "q = (1/5, 1/5, 1/5)", "equivalent_wavevectors": 4, "frequency_cm-1": 49, "speed_km_per_s": 4.0, "lifetime_ps": 12, "percent_of_heat": 2.1}, {"branch": 3, "at": "q = (0, 1/5, 0)", "equivalent_wavevectors": 2, "frequency_cm-1": 54, "speed_km_per_s": 5.8, "lifetime_ps": 8.3, "percent_of_heat": 2.1}, {"branch": 1, "at": "q = (0, 1/5, 1/5)", "equivalent_wavevectors": 4, "frequency_cm-1": 35, "speed_km_per_s": 3.0, "lifetime_ps": 18, "percent_of_heat": 2.0}, {"branch": 2, "at": "q = (0, 1/5, 1/5)", "equivalent_wavevectors": 4, "frequency_cm-1": 40, "speed_km_per_s": 3.9, "lifetime_ps": 10.0, "percent_of_heat": 1.9}], "heat_capacity_weighted_anharmonic_linewidth_percent_of_frequency": 2.1, "cubic_forces_at_classical_thermal_displacements_percent_of_harmonic": 14, "four_phonon_percent_of_heat_carrying_phonons_scattering": 7, "tunnelling_percent_of_conductivity": 11}, "ground_state": {"method": "r²SCAN+U", "program": "dft", "energy_above_hull_meV_per_atom": 0, "magnetic_order": "antiferromagnetic"}, "notes_on_the_results": {"notes": ["The isotopes' scattering is by Tamura's formula, with each atom's density of modes from our own sum over 13,888 wavevectors, in place of phono3py's widths.", "The four-phonon rates are our own sum of the golden rule. Beside the quartic constants, their amplitude has the cubic ones in second order, which cancel much of the quartic term where stiff bonds swing.", "Resonances, which the three-phonon rates already count, are subtracted from the four-phonon ones, and a rate that then falls below zero is set to zero.", "The direction of the lowest principal value lies 28° from the normal to a and b.", "The conductivity would be 8% higher without four-phonon scattering, and 1% higher in the relaxation-time approximation.", "Our own correction for the longest sound waves, which phono3py's mesh samples poorly, gives 13% of the conductivity.", "The grains' walls are taken to scatter every phonon. The conductivity in grains includes 0.41 W/(m K) of tunnelling, which was calculated again with the walls' scattering added to the modes' widths. The values by axis within one grain include tunnelling.", "Tunnelling isn't calculated again for the mean values without four-phonon scattering and with one isotope of each element, but is held at 0.41 W/(m K).", "By the fitted force constants, the lowest optical mode at Γ is 100 cm⁻¹, with 69% of its kinetic energy on O (27% on O2 and 19% on O3) and 30% on P; and the lowest mode of the waves that double the cell, at q = (0, 0, 1/2), is 60 cm⁻¹, with 54% of its kinetic energy on O (16% on O3 and 15% on O4), 29% on P and 17% on Fe. A mode can be low because its atoms are heavy, so these shares needn't show which atom is held most loosely.", "A separate calculation of its harmonic spectrum, by frozen waves, found no imaginary mode at its own wavevectors."]}, "run_times": {"this_property": ["Drawing of randomly displaced supercells: 3 s on 4 vCPUs (AMD EPYC).", "r²SCAN+U single point, 40 runs (spin-polarised): from 55 s (144 atoms, 2 k-points) to 20 min (240 atoms, 4 k-points) on 16 vCPUs, summing to 2.7 h.", "PBEsol+U single point, 3 runs (48 atoms, spin-polarised): from 10 s (24 k-points) to 31 s (72 k-points) on 16 vCPUs, summing to 57 s.", "PBEsol+U search for the lowest filling of the orbitals (48 atoms, 6 k-points, spin-polarised, light settings): 84 s on 4 vCPUs (Intel Xeon).", "PBEsol+U relaxation (48 atoms, 24 k-points, spin-polarised, 9 steps): 21 s on 16 vCPUs (AMD EPYC).", "PBEsol+U single point with band energies, 2 runs (48 atoms, 72 k-points, spin-polarised): 17 s (bands at 10 k-points) and 55 s (bands at 74 k-points) on 16 vCPUs.", "PBEsol+U DFPT permittivity and Born charges with their ground state (48 atoms, 24 k-points, further k-points of its own for the field's response, spin-polarised): 2.8 min on 16 vCPUs (Intel Xeon).", "phono3py and our own script, phonon Boltzmann transport with three-phonon scattering and randomly sampled four-phonon processes, after a fit of force constants to given forces (24 atoms, 250 three-phonon q-points): 29 min on 16 vCPUs (AMD EPYC).", "Together these used 52 vCPU-hours."]}}